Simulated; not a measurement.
{"formula": "K2Ti(IO3)6", "space_group": "R-3", "property": "large polarons", "method": {"name": "r²SCAN, by Fröhlich's model and Feynman's solution of it, from the band masses, the Born charges and the vibrations at Γ", "program": "dft", "known_error": "In our tests on six simple semiconductors and halides, the electrons' coupling lay within 20% of the value that follows from measurements in five (listed by Devreese, arXiv:cond-mat/0004497) and was half of it in CuCl (whose measured phonon we took from memory), and holes, edges of d or f bands and compounds of Pb, Bi or Po weren't tested."}, "notes": ["Spin–orbit coupling is left out. Where an edge is made of the levels of I, other than s levels, it can change that carrier's mass severalfold, and the other values change with the mass.", "Masses are in electron masses, at the polar phonons' energy from each band edge, and α is the Fröhlich coupling. The model leaves out short-range forces, which can trap a carrier whatever its α.", "Here k is in the reciprocal vectors of the cell that is given.", "The remaining notes are on the crystal's structure and ground state.", "In a wide-gap oxide of Ti, V, Nb, Ta, Mo or W, the gap in r²SCAN is typically 0 to 15% below the measured edge of absorption, by our tests."], "caution": "Some of these results are doubtful; see the notes after them.", "values": {"electron_frohlich_coupling": 5.52, "electron_polaron_binding_meV": null, "electron_polaron_mass_m_e": null, "hole_frohlich_coupling": 8.28, "hole_polaron_binding_meV": null, "hole_polaron_mass_m_e": null, "mean_longitudinal_polar_phonon_meV": 48}, "structure": {"cell": {"a": 11.293, "c": 11.373}, "sites": [["K", "6c", 0, 0, 0.3243], ["Ti", "3a", 0, 0, 0], ["I", "18f", 0.0152, 0.4014, 0.7768], ["O", "18f", 0.0513, 0.5737, 0.3601], ["O", "18f", 0.0688, 0.5448, 0.1186], ["O", "18f", 0.0637, 0.1578, 0.1044]], "relaxed_in": "r²SCAN", "starting_structure": "a measured one from the Crystallography Open Database"}, "ground_state": {"method": "r²SCAN", "program": "dft", "energy_above_hull_meV_per_atom": 0, "magnetic_order": "none"}, "notes_on_the_results": {"notes": ["ε∞ is 4.18 and ε₀ is 19.5, and 1/ε∞ − 1/ε₀, as a mean over directions, is 0.188. The longitudinal polar modes that screen most lie between 15 and 101 meV. One mean stands for them only roughly.", "Electrons, at the zone-boundary point k = (0.5, 0.5, 0): the conductivity mass is 2.5, and α uses ⟨√m⟩² = 2.7. Summed over the polar modes, α is 5.52, and with a mean phonon of 48 meV the length √(ħ/2mω) is 5.5 Å. The polaron is bound by 292 meV, and its mass is 15. The polaron's binding and mass count as no value, since so strongly coupled a carrier may well trap itself and hop, which a large polaron's model doesn't describe.", "Holes, at Γ: the conductivity mass is 5.5, and α uses ⟨√m⟩² = 6.2. Summed over the polar modes, α is 8.28, and with a mean phonon of 49 meV the length √(ħ/2mω) is 3.5 Å. The polaron is bound by 503 meV, and its mass is 680. With the band's anisotropy, the coupling is taken to add to the polaron's mass as α = 10.18 would in a round band. By direction and band, the masses run from about 2.4 to 9.2 or more, so one mass stands for them only roughly. The polaron's binding and mass count as no value, since so strongly coupled a carrier may well trap itself and hop, which a large polaron's model doesn't describe."]}, "run_times": {"this_property": ["r²SCAN DFPT Γ-point phonons, permittivity and Born charges with their ground state (27 atoms, 3×3×3 k-mesh, further k-points of its own for the field's response): 60 s on 16 vCPUs (AMD EPYC).", "r²SCAN single point with band energies, 2 runs (27 atoms, 3×3×3 k-mesh): 22 s (bands at 189 k-points) and 38 s (bands at 77 k-points) on 16 vCPUs.", "Together these used 32 vCPU-minutes."]}}